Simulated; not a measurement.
{"formula": "CsYbP2O7", "space_group": "P2_1/c", "property": "relaxed structure and formation energy", "method": {"name": "r²SCAN", "program": "our DFT code", "known_error": "On oxides and halides in our tests, it missed measured formation enthalpies by 0.07 eV per atom and volumes by 1% on average. Its competing phases and elements may have used any of our builds. Put on one zero, their energies agreed within 0.13 meV per atom in nine of ten, but about one magnetic run in fifty ended in another state."}, "notes": ["A learned potential took the relaxation's first steps, and DFT finished it. No distortion of lower symmetry was looked for, except any that an order of spins or orbitals brings, so the crystal may be unstable against one.", "The values with spin–orbit coupling rest on a further run, with no atom moved and the spins started along c. All the others leave it out. In our tests on six compounds, our DFT code and VASP differed by 0.01 eV per atom on average in the coupling's effect on the formation energy.", "The hull is built from a list of measured and predicted phases of these elements, in the same method. Most of those were relaxed by a learned potential and then loosely by DFT, which in a few left the potential's cell as it was.", "A label such as P1 counts that element's sites, in the structure's order.", "The formation energy is relative to bcc Cs, fcc Yb, black P (measured enthalpies usually start from red P or else from white P, which lies higher) and O₂ molecules.", "Our list of phases has no other structure of this formula, so none was compared.", "r²SCAN binds trivalent Yb too weakly, by about 0.6 eV for each Yb atom beyond its usual error, and divalent YbCl₂ by 0.4, in our tests against measurement. It also puts Yb's filled 4f levels too high, which narrows the gap of a compound of divalent Yb or closes it.", "Beside the open 4f shell of trivalent Ce, Eu or Yb, the gap in r²SCAN usually opens at the 4f levels, and was 4 to 8 times too narrow in our tests on five oxides.", "With spin–orbit coupling a gap in r²SCAN is usually too narrow, so it needn't be nearer the real one than the gap without.", "r²SCAN can choose the wrong magnetic order, or give one to a crystal that really has none."], "caution": "Some of these results are doubtful; see the notes after them.", "values": {"formation_energy_eV_per_atom": -2.815, "energy_above_hull_meV_per_atom": 0, "cohesive_energy_eV_per_atom": 5.48, "band_gap_eV": 0.99, "gap_is_direct": false, "least_direct_gap_eV": 1.01, "density_g_per_cm3": 4.41, "volume_Å3_per_atom": 16.42, "magnetic_order": "ferromagnetic", "kind_of_order_is_decided_in_this_method": false, "net_moment_μB_per_formula_unit": 1.0, "formation_energy_with_spin_orbit_eV_per_atom": -2.826, "band_gap_with_spin_orbit_eV": 0.77, "dimensions_of_bonding": 3, "is_polar": false, "nearest_neighbours_Å": {"P–O": 1.5, "Yb–O": 2.18, "Cs–O": 3.08}, "neighbours": {"Cs": "10 O at 3.08 to 3.60 Å [1 more O at 4.02 Å]", "Yb": "6 O at 2.18 to 2.23 Å [YbO₆ octahedron, angles 81 to 99°]", "P1 and P2": "4 O at 1.50 to 1.62 Å", "O1, O2 and O6": "1 P at 1.52 Å, 1 Yb at 2.20 to 2.23 Å and 2 Cs at 3.10 to 3.44 Å", "O3 and O5": "1 P at 1.50 to 1.51 Å, 1 Yb at 2.18 to 2.22 Å and 1 Cs at 3.40 to 3.60 Å", "O4": "2 P at 1.62 Å (128° apart) and 1 Cs at 3.43 Å", "O7": "1 P at 1.52 Å, 1 Yb at 2.20 Å and 1 Cs at 3.08 Å"}, "shortest_distances_of_other_pairs_Å": {"Cs–P": 3.79}, "lowest_mixture_of_other_formulas": [{"formula": "YbPO4", "space_group": "I4_1/amd", "share_of_atoms": 0.545, "formation_energy_eV_per_atom": -3.079, "structure_is_from": "the Materials Project"}, {"formula": "CsPO3", "space_group": "P2_1/c", "share_of_atoms": 0.455, "formation_energy_eV_per_atom": -2.452, "structure_is_from": "the Materials Project"}], "energy_above_that_mixture_meV_per_atom": -21}, "measured": ["Measured at an unlisted temperature: a = 7.853 Å, b = 10.771 Å, c = 8.697 Å and β = 104.35° (Zeitschrift für Kristallographie 197, 245, 1991; COD 8104441). The relaxed volume is 1.4% larger. In the measured cell, the relaxed fractional coordinates put every atom within 0.04 Å of its measured place.", "Measured: volume 16.20 Å³/atom (diffraction)."], "structure": {"cell": {"a": 7.88, "b": 10.805, "c": 8.756, "beta": 104.29}, "sites": [["Cs", "4e", 0.1976, 0.1908, 0.0512], ["Yb", "4e", 0.2369, 0.5997, 0.2545], ["P", "4e", 0.1314, 0.5961, 0.8235], ["P", "4e", 0.4276, 0.6298, 0.6835], ["O", "4e", -0.0021, 0.4974, 0.2704], ["O", "4e", 0.0863, 0.7267, 0.7607], ["O", "4e", 0.1519, 0.5864, 0.9986], ["O", "4e", 0.3193, 0.5597, 0.7933], ["O", "4e", 0.3295, 0.6046, 0.5148], ["O", "4e", 0.3917, 0.0717, 0.7712], ["O", "4e", 0.4378, 0.734, 0.2281]], "relaxed_in": "r²SCAN", "before_relaxation": {"source": "a measured one from the Crystallography Open Database", "space_group": "P2_1/c", "cell": {"a": 7.853, "b": 10.771, "c": 8.697, "beta": 104.35}, "sites": [["Cs", "4e", 0.1988, 0.1936, 0.05], ["Yb", "4e", 0.2369, 0.6, 0.2548], ["P", "4e", 0.1314, 0.596, 0.8238], ["P", "4e", 0.4275, 0.6297, 0.6831], ["O", "4e", 0.0004, 0.5001, 0.2709], ["O", "4e", 0.0847, 0.7247, 0.7632], ["O", "4e", 0.1486, 0.5881, 0.9977], ["O", "4e", 0.3233, 0.56, 0.794], ["O", "4e", 0.3311, 0.6059, 0.5165], ["O", "4e", 0.3925, 0.0698, 0.7719], ["O", "4e", 0.4373, 0.7335, 0.2243]]}}, "notes_on_the_results": {"notes": ["Another state ties with parallel spins, which are shown by convention.", "The lowest orders that were compared lie within 1 meV per magnetic atom of each other, so in this method the crystal would order only below about 10 K, if at all, unless other pairs of spins couple more strongly.", "Through its 6 O, Yb shares corners with 6 P. Through its 4 O, each P shares corners with 3 Yb and 1 P (P–O–P 128°). That count leaves out Cs.", "The relaxed crystal is itself among the listed phases, one from the Materials Project, and the Materials Project or the COD lists a sample in its space group.", "The magnetic order is undecided, since the lowest states are too close to rank with confidence.", "The band gap is indirect, from Γ to the zone-boundary point k = (0.5, 0, 0). Both edges of the gap belong to the minority spin. The least direct gap within one spin lies at a point near k = (0.27, 0, −0.12). Here k is in the reciprocal axes of the conventional cell.", "Its band edges weren't searched for again with spin–orbit coupling, so its gap with that may be too wide."]}, "run_times": {"relaxation_and_ground_state": ["The learned potential PET-MAD, first guess at the structure, which DFT may not use (44 atoms): 16 s on 4 vCPUs (AMD EPYC).", "Our DFT code, r²SCAN single point, 20 runs: from 13 s (44 atoms, 36 k-points, light settings) to 6.9 min (44 atoms, 60 k-points, spin-polarised) on 16 vCPUs, summing to 27 min.", "Our DFT code, r²SCAN relaxation (44 atoms, 36 k-points, spin-polarised, 8 steps): 73 s on 16 vCPUs (AMD EPYC).", "Our DFT code, r²SCAN single point with band energies, 3 runs (44 atoms, spin-polarised): from 44 s (20 k-points, bands at 19 k-points) to 2.4 min (60 k-points, bands at 86 k-points) on 16 vCPUs (AMD EPYC), summing to 4.7 min.", "Our DFT code, r²SCAN+SOC single point with band energies (44 atoms, 20 k-points, bands at 19 k-points): 2.6 min on 16 vCPUs (AMD EPYC).", "Together these used 9.4 vCPU-hours."]}}